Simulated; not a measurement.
{"property": "XPS core-level shifts at a defect", "host": "bulk 2H-WS₂", "formula": "WS2", "space_group": "P6_3/mmc", "defect": "a vacancy of S next to an interstitial H", "symbol": "v_S–H_i(+1)", "charge": 1, "series": ["Core-level shifts of the host's atoms around an interstitial guest next to a vacancy of S in bulk 2H-WS₂"], "method": "Every value is calculated by DFT, and not measured, in the plane-wave PAW program VASP 6.6.1. The cell has 120 sites, on the measured lattice (Schutte et al., Journal of Solid State Chemistry, 1987, doi:10.1016/0022-4596(87)90057-0), with one mean-value k-point, a cutoff of 320 eV and the PAW files H, S_GW and W_sv. The start is the lowest state of this charge in an earlier search of many sites, shapes and spins, in r²SCAN and HSE06. Its relaxation is in the meta-GGA r²SCAN, as a closed shell. That state's bonds, charges and core levels are used to choose at most three atoms, within 5.5 Å of the defect. On that structure, r²SCAN, the screened hybrid HSE06 and the GGA PBEsol give each one's binding energy as the difference of two total energies (ΔSCF), without and with a whole core hole. Its electron leaves the cell, the valence electrons relax, and the atoms and the other core electrons are held. The hole has no spin, and there is no spin–orbit coupling. Such an energy holds a constant of the PAW file, so only its shift is given, from a reference in the same supercell. Our own code aligns each cell with the perfect one by its far atoms' core levels, and takes out the potential of a charged defect's images, as Kumagai and Oba's point charges (Phys. Rev. B 89, 195205) in the crystal's calculated static permittivity. Bader charges are from critic2, with the smooth valence density summed in the whole density's basins, so they can differ from all-electron ones. The warm-ups start from neutral atoms' density, which in a charged cell draws a harmless warning from VASP's mixer (BRMIX).", "definitions": "A positive shift is to a higher binding energy. It's that between two peaks of one sample, with one Fermi level, in the limit of few defects. A defect that moves the Fermi level also moves all the peaks together, which isn't counted. A charged defect's own potential is counted, with no screening by free carriers or by a nearby defect of the other sign. The initial-state part is from the Kohn–Sham core level in the ground state, and the screening part is the rest, which is negative where the electrons screen the hole better than at the reference. The final state is the one that an SCF with a closed shell reached, and there are no satellites, widths or intensities. Few atoms lie beside a dilute defect, so a shift doesn't show that its peak could be seen. A small v is a vacancy.", "lab_check": "This method missed its lab check, whose mark was a mean miss of 25%. On 36 shifts of a host's atom with one or two known bonds changed, r²SCAN's mean miss was 0.63 eV, or 56% of the measured shifts' mean size (59% in HSE06 and 52% in PBEsol). Of the 34 that were measured at 0.3 eV or more, it gave 33 the right sign and 1 almost no shift, but it gave the smaller shift of Si–H in silicon the wrong sign. All are lines of O, C, Si, Ge or As, so no metal's line was checked, and none was measured at a lone defect in a bulk crystal. They are of the same bond at a surface, at an interface or in a film, where its strain, screening and charge differ. Our shift was too large in 13 of the 14 where our defect was charged (mostly O–H), and too small in 15 of the 22 where it was neutral. On 6 shifts between two forms of a guest, mostly in heavily doped or implanted samples, r²SCAN's mean miss was 2.55 eV (89%), with every sign right. Most of that miss is from two shifts in SiO₂ between forms of opposite charge, which it made about 2.5 times too large.", "known_error": "In our tests in r²SCAN, a cell about twice as large moved 35 shifts at 16 charged defects by a mean 0.02 eV (1.5% of their mean size) and at most 0.08, and 12 shifts at 6 neutral ones by a mean 0.04 eV (6%) and at most 0.15, at a deep defect in silicon. A cutoff of 600 eV with harder PAW files for the light elements moved 20 shifts by a mean 0.01 eV (0.7%). Like atoms' core levels in the perfect cells differ by up to 0.04 eV, and mostly by under 0.01, so a shift of under 0.1 eV means little. Searching 61 defects again, with three times the random moves, found a lower state at 7 of their 183 stable charges (4%).", "notes": ["H has no core level.", "In our tests on a few gas molecules, the frozen core of this PAW file for S made S 2p shifts about 6% larger than all-electron ΔSCF's in PySCF."], "lines": [{"line": "W 4f", "atom": "W4", "which": "the W whose bonds the defect changes most, or one of several such, which is on or near a site of its own, 2.0 Å from the nearest part of the defect", "neighbours_in_r²SCAN": "1 H at 2.05 Å and 5 S at 2.39 to 2.40 Å", "Bader_charge_in_r²SCAN_e": 1.3, "against": "the line of W in the perfect crystal", "no_value": {"r²SCAN": "With the core hole, the far atoms feel about half of the usual charge or less, by a rough test of ours. So unless a filled defect level is only polarised, the valence band may have given the defect much of an electron, leaving a hole spread over the cell, whose energy this cell can't give."}}, {"line": "S 2p", "atom": "S17", "which": "of the S at and around the defect, the one with the largest initial-state shift, which is on or near a site of its own, 4.0 Å from the nearest part of the defect", "neighbours_in_r²SCAN": "3 W at 2.39 to 2.41 Å", "Bader_charge_in_r²SCAN_e": -0.64, "against": "the line of S in the perfect crystal", "shift_eV": {"r²SCAN": 0.51, "HSE06": 0.55, "PBEsol": 0.48}, "agreement_between_methods": "The three methods agree on the sign. They span 0.07 eV, or 14% of their mean size.", "parts_in_r²SCAN_eV": {"initial_state": 0.56, "screening": -0.05}, "alignment_and_images_included_in_r²SCAN_eV": 0.19, "reference_sites_in_r²SCAN": [{"neighbours": "3 W at 2.40 Å", "Bader_charge_e": -0.68}]}], "structure_in_r²SCAN": {"shape": "One H lies between the sites, with 3 W at 2.04 to 2.05 Å. A 3-fold site of S is empty, 0.59 Å from the H.", "largest_force_eV_per_Å": 0.02, "triplet_above_the_closed_shell_at_this_structure_and_k_point_eV": 0.58, "nearest_and_most_shifted_atoms": {"columns": "atom, x, y and z (Å from the defect's middle), Bader charge (e), and initial-state shift (eV; S 2p and W 4f) from its own site in the perfect crystal, or for one of the defect's own atoms from its reference", "rows": ["H1 0.002 0.001 -0.296 -0.40 –", "W2 0.003 1.779 -1.303 +1.30 +0.67", "W3 -1.536 -0.892 -1.304 +1.30 +0.67", "W4 1.543 -0.892 -1.302 +1.30 +0.68", "S5 0.004 -0.001 -2.898 -0.64 +0.44", "S6 -3.089 -0.002 0.292 -0.68 +0.47", "S7 -1.543 -2.681 0.291 -0.67 +0.47", "S8 -1.543 2.679 0.294 -0.67 +0.47", "S9 1.548 2.676 0.296 -0.67 +0.47", "S10 3.095 -0.003 0.295 -0.67 +0.47", "S11 1.551 -2.681 0.294 -0.67 +0.47", "S12 1.567 -0.909 3.325 -0.68 +0.18", "S13 -0.005 1.814 3.326 -0.68 +0.17", "S14 -1.577 -0.909 3.327 -0.68 +0.17", "W15 3.125 1.801 -1.271 +1.36 +0.46", "W16 -3.119 1.803 -1.274 +1.36 +0.46", "S17 1.557 2.730 -2.843 -0.64 +0.56", "S18 3.146 -0.022 -2.843 -0.64 +0.55", "S19 -1.551 2.733 -2.844 -0.64 +0.55", "S20 -1.585 -2.713 -2.846 -0.64 +0.55", "S21 1.595 -2.713 -2.844 -0.64 +0.55"]}, "primitive_cell_Å": ["3.1530 0.0000 0.0000", "-1.5765 2.7306 0.0000", "0.0000 0.0000 12.3230"], "supercell_matrix": [[0, -4, 0], [1, 0, 1], [-5, -3, 0]], "nearest_image_Å": 12.6}, "run_times": ["r²SCAN relaxation in VASP, with core levels and a triplet's single point (120 atoms): 480 s on 16 vCPUs (AMD EPYC).", "r²SCAN relaxation of the perfect cell in VASP, with core levels (120 atoms): 368 s on 16 vCPUs (AMD EPYC).", "r²SCAN single point in VASP, and its Bader charges in critic2, 2 runs (120 atoms): 146 to 221 s each on 16 vCPUs (AMD EPYC).", "r²SCAN single points without a core hole and with each, in VASP, from a semilocal warm-up, 3 runs (120 atoms): 343 to 639 s each on 16 vCPUs (AMD EPYC, Intel Xeon).", "HSE06 single point without a core hole, in VASP, from a semilocal warm-up, 2 runs (120 atoms): 841 to 939 s each on 16 vCPUs (AMD EPYC).", "HSE06 single point with a core hole, in VASP, from a semilocal warm-up, 2 runs (120 atoms): 957 to 1,017 s each on 16 vCPUs (AMD EPYC, Intel Xeon).", "PBEsol single points without a core hole and with each, in VASP, from a semilocal warm-up, 2 runs (120 atoms): 160 to 431 s each on 16 vCPUs (AMD EPYC, Intel Xeon).", "PBEsol single point without a core hole, in VASP, from a semilocal warm-up (120 atoms): 90 s on 16 vCPUs (Intel Xeon)."]}